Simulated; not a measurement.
{"series": "Loss of I from MCp2I2 as a radical, in the gas", "what_changes": "the central atom, M", "about": "These values are gathered from the members' own records, and the series may have further members that aren't given here. A pair of members is compared in the methods that have both. The methods disagree on it if two put it in opposite orders, each by more than any stated margin, and it's otherwise too close to tell if one is within that margin. Signs are counted likewise. A percentage is null where the mean size is within the margin. Agreement between methods doesn't show that they're right.", "quantities": [{"quantity": "the reaction's enthalpy at 298 K, in kJ/mol", "methods_and_checks": ["Single points, in Gaussian bases, on PBE0-D3(BJ) structures, with shared vibrational and spin–orbit terms. CCSD(T) is in a triple-zeta basis, with MP2's correction to quadruple zeta. A member may never have been made. The check that follows covers only the members that are marked as within it. On 30 measured transition metals' bond enthalpies (nearly all to F, Cl or methyl, and none of them to Zr or Hf), ωB97M-V is off by a mean of 18 kJ/mol (4.8%), and passes the marks that were set beforehand."], "members": [{"member": "TiCp2I2", "note": "It's within the check. ωB97M-V's reaction energy is 56 kJ/mol below CCSD(T)'s 232 (both electronic), so the main value is unsure.", "ωB97M-V": 141.5, "PBE0-D3(BJ)": 170.1, "r²SCAN-D4": 183.5, "ωB97M(2)": 202.8, "CCSD(T)": 197.4}, {"member": "ZrCp2I2", "ωB97M-V": 269.8, "PBE0-D3(BJ)": 281.8, "r²SCAN-D4": 277.2, "ωB97M(2)": 291.2, "CCSD(T)": 290.0}, {"member": "HfCp2I2", "ωB97M-V": 293.4, "PBE0-D3(BJ)": 301.2, "r²SCAN-D4": 292.2, "ωB97M(2)": 311.6, "CCSD(T)": 310.2}], "agreement": {"margin": 4.0, "all methods": {"on_each_member's_sign": {"agree": 3, "disagree": 0}, "on_each_pair's_order": {"agree": 3, "disagree": 0}}, "PBE0-D3(BJ) against ωB97M-V": {"on_each_member's_sign": {"agree": 3, "disagree": 0}, "on_each_pair's_order": {"agree": 3, "disagree": 0}, "mean_difference": 16.1, "mean_absolute_difference_as_percent_of_the_mean_size": 6.9, "mean_absolute_difference_in_changes_between_members_as_percent_of_their_mean_size": 13.7}, "r²SCAN-D4 against ωB97M-V": {"on_each_member's_sign": {"agree": 3, "disagree": 0}, "on_each_pair's_order": {"agree": 3, "disagree": 0}, "mean_difference": 16.1, "mean_absolute_difference_as_percent_of_the_mean_size": 7.2, "mean_absolute_difference_in_changes_between_members_as_percent_of_their_mean_size": 28.4}, "ωB97M(2) against ωB97M-V": {"on_each_member's_sign": {"agree": 3, "disagree": 0}, "on_each_pair's_order": {"agree": 3, "disagree": 0}, "mean_difference": 33.6, "mean_absolute_difference_as_percent_of_the_mean_size": 14.3, "mean_absolute_difference_in_changes_between_members_as_percent_of_their_mean_size": 28.4}, "CCSD(T) against ωB97M-V": {"on_each_member's_sign": {"agree": 3, "disagree": 0}, "on_each_pair's_order": {"agree": 3, "disagree": 0}, "mean_difference": 31.0, "mean_absolute_difference_as_percent_of_the_mean_size": 13.2, "mean_absolute_difference_in_changes_between_members_as_percent_of_their_mean_size": 25.7}}}, {"quantity": "the length of the bond that breaks, in Å", "methods_and_checks": ["Relaxed in PBE0-D3(BJ), in the DFT code. On 33 measured gas-phase bond lengths, PBE0-D3(BJ) is off by a mean of 0.009 Å (0.5%), and passes the marks that were set beforehand."], "members": [{"member": "TiCp2I2", "PBE0-D3(BJ)": 2.738}, {"member": "ZrCp2I2", "PBE0-D3(BJ)": 2.815}, {"member": "HfCp2I2", "PBE0-D3(BJ)": 2.798}]}]}